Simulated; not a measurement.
{"series": "Core levels after adsorption of Hf(OMe)4 on hydroxylated crystalline oxides", "what_changes": "the oxide", "about": "These values are gathered from the members' own records, and the series may have further members that aren't given here. A pair of members is compared in the methods that have both. The methods disagree on it if two put it in opposite orders, each by more than any stated margin, and it's otherwise too close to tell if one is within that margin. Signs are counted likewise. A percentage is null where the mean size is within the margin. Agreement between methods doesn't show that they're right.", "quantities": [{"quantity": "Hf 4f7/2 binding energy from the clean face's vacuum level, in eV", "methods_and_checks": ["Plane-wave PAW DFT in VASP 6.6.1, as the difference of total energies with and without a core hole, corrected on a surface for the hole's periodic images. Each functional takes the same structure, which r²SCAN+rVV10 in our DFT code relaxed, mostly from a learned potential's proposal. Each element's binding energies are tied to one measured line, so the functionals' agreement on their size shows little, and it's their changes between members that test them. The runs have a frozen core, and on our test molecules r²SCAN's 2p shifts of Al, Si, P and S were on average 6 to 7% larger than all-electron PySCF's, by up to 0.6 eV, and some metals' were off by as large a share or more. A small shift whose initial- and final-state parts nearly cancel can be off by a larger one. A member with unlike atoms of an element gives the sort that its note names. Unless the quantity names an element, that atom can be of another element from one member to the next, as the one that binds comes first. Outside metals each face has its own zero, its vacuum level, so a change of binding energy between faces includes that of their potentials, and spectra wouldn't show it as it stands. Members can differ in their site and coverage, and their own records have the known errors."], "members": [{"member": "hydroxylated α-Al₂O₃(0001), with 15.3 bridging OH per nm²", "note": "4f7/2 of Hf in Hf(OMe)4, bonded to 4 O, and to 3 O of the surface; its sort is unchecked against measurements", "r²SCAN": 20.14, "HSE06": 20.14, "PBEsol": 19.79}, {"member": "α-cristobalite SiO₂(101) with 4.9 single silanols per nm²", "note": "4f7/2 of Hf in Hf(OMe)4, bonded to 4 O, and to 2 O of the surface; its sort is unchecked against measurements", "r²SCAN": 21.7, "HSE06": 21.73, "PBEsol": 21.34}, {"member": "hydroxylated anatase TiO₂(001), with 4.7 terminal OH per nm²", "note": "4f7/2 of Hf in Hf(OMe)4, bonded to 4 O, and to 2 O of the surface; its sort is unchecked against measurements", "r²SCAN": 22.26, "HSE06": 22.32, "PBEsol": 21.82}, {"member": "hydroxylated monoclinic ZrO₂(-111), with 4.5 bridging OH per nm²", "note": "4f7/2 of Hf in Hf(OMe)4, bonded to 4 O, and to 2 O of the surface; its sort is unchecked against measurements", "r²SCAN": 20.93, "HSE06": 20.92, "PBEsol": 20.58}, {"member": "hydroxylated monoclinic HfO₂(-111), with 2.3 terminal OH and 2.3 bridging OH per nm²", "note": "4f7/2 of Hf in Hf(OMe)4, bonded to 4 O, and to 2 O of the surface; its sort is unchecked against measurements", "r²SCAN": 21.43, "HSE06": 21.44, "PBEsol": 21.06}], "agreement": {"margin": 0.1, "all methods": {"on_each_member's_sign": {"agree": 5, "disagree": 0}, "on_each_pair's_order": {"agree": 10, "disagree": 0}}, "HSE06 against r²SCAN": {"on_each_member's_sign": {"agree": 5, "disagree": 0}, "on_each_pair's_order": {"agree": 10, "disagree": 0}, "mean_difference": 0.018, "mean_absolute_difference_as_percent_of_the_mean_size": 0.1, "mean_absolute_difference_in_changes_between_members_as_percent_of_their_mean_size": 3.4}, "PBEsol against r²SCAN": {"on_each_member's_sign": {"agree": 5, "disagree": 0}, "on_each_pair's_order": {"agree": 10, "disagree": 0}, "mean_difference": -0.374, "mean_absolute_difference_as_percent_of_the_mean_size": 1.8, "mean_absolute_difference_in_changes_between_members_as_percent_of_their_mean_size": 4.0}}}, {"quantity": "shift from free Hf(OMe)4's Hf bonded to 4 O, in eV", "methods_and_checks": ["Plane-wave PAW DFT in VASP 6.6.1, as the difference of total energies with and without a core hole, corrected on a surface for the hole's periodic images. Each functional takes the same structure, which r²SCAN+rVV10 in our DFT code relaxed, mostly from a learned potential's proposal. Each element's binding energies are tied to one measured line, so the functionals' agreement on their size shows little, and it's their changes between members that test them. The runs have a frozen core, and on our test molecules r²SCAN's 2p shifts of Al, Si, P and S were on average 6 to 7% larger than all-electron PySCF's, by up to 0.6 eV, and some metals' were off by as large a share or more. A small shift whose initial- and final-state parts nearly cancel can be off by a larger one. A member with unlike atoms of an element gives the sort that its note names. Unless the quantity names an element, that atom can be of another element from one member to the next, as the one that binds comes first. Outside metals each face has its own zero, its vacuum level, so a change of binding energy between faces includes that of their potentials, and spectra wouldn't show it as it stands. Members can differ in their site and coverage, and their own records have the known errors."], "members": [{"member": "hydroxylated α-Al₂O₃(0001), with 15.3 bridging OH per nm²", "note": "4f7/2 of Hf in Hf(OMe)4, bonded to 4 O, and to 3 O of the surface; counted from free Hf(OMe)4's Hf bonded to 4 O; its sort is unchecked against measurements", "r²SCAN": -1.39, "HSE06": -1.41, "PBEsol": -1.41}, {"member": "α-cristobalite SiO₂(101) with 4.9 single silanols per nm²", "note": "4f7/2 of Hf in Hf(OMe)4, bonded to 4 O, and to 2 O of the surface; counted from free Hf(OMe)4's Hf bonded to 4 O; its sort is unchecked against measurements", "r²SCAN": 0.17, "HSE06": 0.18, "PBEsol": 0.14}, {"member": "hydroxylated anatase TiO₂(001), with 4.7 terminal OH per nm²", "note": "4f7/2 of Hf in Hf(OMe)4, bonded to 4 O, and to 2 O of the surface; counted from free Hf(OMe)4's Hf bonded to 4 O; its sort is unchecked against measurements", "r²SCAN": 0.73, "HSE06": 0.78, "PBEsol": 0.62}, {"member": "hydroxylated monoclinic ZrO₂(-111), with 4.5 bridging OH per nm²", "note": "4f7/2 of Hf in Hf(OMe)4, bonded to 4 O, and to 2 O of the surface; counted from free Hf(OMe)4's Hf bonded to 4 O; its sort is unchecked against measurements", "r²SCAN": -0.6, "HSE06": -0.62, "PBEsol": -0.62}, {"member": "hydroxylated monoclinic HfO₂(-111), with 2.3 terminal OH and 2.3 bridging OH per nm²", "note": "4f7/2 of Hf in Hf(OMe)4, bonded to 4 O, and to 2 O of the surface; counted from free Hf(OMe)4's Hf bonded to 4 O; its sort is unchecked against measurements", "r²SCAN": -0.1, "HSE06": -0.1, "PBEsol": -0.15}], "agreement": {"margin": 0.1, "all methods": {"on_each_member's_sign": {"agree": 4, "disagree": 0, "too_close_to_tell": 1}, "on_each_pair's_order": {"agree": 10, "disagree": 0}}, "HSE06 against r²SCAN": {"on_each_member's_sign": {"agree": 4, "disagree": 0, "too_close_to_tell": 1}, "on_each_pair's_order": {"agree": 10, "disagree": 0}, "mean_difference": 0.004, "mean_absolute_difference_as_percent_of_the_mean_size": 3.3, "mean_absolute_difference_in_changes_between_members_as_percent_of_their_mean_size": 3.4}, "PBEsol against r²SCAN": {"on_each_member's_sign": {"agree": 4, "disagree": 0, "too_close_to_tell": 1}, "on_each_pair's_order": {"agree": 10, "disagree": 0}, "mean_difference": -0.046, "mean_absolute_difference_as_percent_of_the_mean_size": 7.7, "mean_absolute_difference_in_changes_between_members_as_percent_of_their_mean_size": 4.2}}}, {"quantity": "O 1s binding energy from the clean face's vacuum level, in eV", "methods_and_checks": ["Plane-wave PAW DFT in VASP 6.6.1, as the difference of total energies with and without a core hole, corrected on a surface for the hole's periodic images. Each functional takes the same structure, which r²SCAN+rVV10 in our DFT code relaxed, mostly from a learned potential's proposal. Each element's binding energies are tied to one measured line, so the functionals' agreement on their size shows little, and it's their changes between members that test them. The runs have a frozen core, and on our test molecules r²SCAN's 2p shifts of Al, Si, P and S were on average 6 to 7% larger than all-electron PySCF's, by up to 0.6 eV, and some metals' were off by as large a share or more. A small shift whose initial- and final-state parts nearly cancel can be off by a larger one. A member with unlike atoms of an element gives the sort that its note names. Unless the quantity names an element, that atom can be of another element from one member to the next, as the one that binds comes first. Outside metals each face has its own zero, its vacuum level, so a change of binding energy between faces includes that of their potentials, and spectra wouldn't show it as it stands. Members can differ in their site and coverage, and their own records have the known errors."], "members": [{"member": "hydroxylated α-Al₂O₃(0001), with 15.3 bridging OH per nm²", "note": "1s of O in Hf(OMe)4, bonded to C and Hf; the mean of 1 at 534.49 and 3 at 535.08 in r²SCAN; its sort is unchecked against measurements", "r²SCAN": 534.93, "HSE06": 534.87, "PBEsol": 535.09}, {"member": "α-cristobalite SiO₂(101) with 4.9 single silanols per nm²", "note": "1s of O in Hf(OMe)4, bonded to C and Hf; its sort is unchecked against measurements", "r²SCAN": 536.63, "HSE06": 536.6, "PBEsol": 536.74}, {"member": "hydroxylated anatase TiO₂(001), with 4.7 terminal OH per nm²", "note": "1s of O in Hf(OMe)4, bonded to C and Hf, and to Ti of the surface; its sort is unchecked against measurements", "r²SCAN": 537.22, "HSE06": 537.28, "PBEsol": 537.26}, {"member": "hydroxylated monoclinic ZrO₂(-111), with 4.5 bridging OH per nm²", "note": "1s of O in Hf(OMe)4, bonded to C and Hf, and to Zr of the surface; its sort is unchecked against measurements", "r²SCAN": 536.23, "HSE06": 536.21, "PBEsol": 536.34}, {"member": "hydroxylated monoclinic HfO₂(-111), with 2.3 terminal OH and 2.3 bridging OH per nm²", "note": "1s of O in Hf(OMe)4, bonded to C and Hf, and to Hf of the surface; its sort is unchecked against measurements", "r²SCAN": 536.5, "HSE06": 536.5, "PBEsol": 536.6}], "agreement": {"margin": 0.1, "all methods": {"on_each_member's_sign": {"agree": 5, "disagree": 0}, "on_each_pair's_order": {"agree": 9, "disagree": 0, "too_close_to_tell": 1}}, "HSE06 against r²SCAN": {"on_each_member's_sign": {"agree": 5, "disagree": 0}, "on_each_pair's_order": {"agree": 9, "disagree": 0, "too_close_to_tell": 1}, "mean_difference": -0.01, "mean_absolute_difference_as_percent_of_the_mean_size": 0.0, "mean_absolute_difference_in_changes_between_members_as_percent_of_their_mean_size": 5.4}, "PBEsol against r²SCAN": {"on_each_member's_sign": {"agree": 5, "disagree": 0}, "on_each_pair's_order": {"agree": 10, "disagree": 0}, "mean_difference": 0.104, "mean_absolute_difference_as_percent_of_the_mean_size": 0.0, "mean_absolute_difference_in_changes_between_members_as_percent_of_their_mean_size": 5.0}}}, {"quantity": "shift from free Hf(OMe)4's O bonded to C and Hf, in eV", "methods_and_checks": ["Plane-wave PAW DFT in VASP 6.6.1, as the difference of total energies with and without a core hole, corrected on a surface for the hole's periodic images. Each functional takes the same structure, which r²SCAN+rVV10 in our DFT code relaxed, mostly from a learned potential's proposal. Each element's binding energies are tied to one measured line, so the functionals' agreement on their size shows little, and it's their changes between members that test them. The runs have a frozen core, and on our test molecules r²SCAN's 2p shifts of Al, Si, P and S were on average 6 to 7% larger than all-electron PySCF's, by up to 0.6 eV, and some metals' were off by as large a share or more. A small shift whose initial- and final-state parts nearly cancel can be off by a larger one. A member with unlike atoms of an element gives the sort that its note names. Unless the quantity names an element, that atom can be of another element from one member to the next, as the one that binds comes first. Outside metals each face has its own zero, its vacuum level, so a change of binding energy between faces includes that of their potentials, and spectra wouldn't show it as it stands. Members can differ in their site and coverage, and their own records have the known errors."], "members": [{"member": "hydroxylated α-Al₂O₃(0001), with 15.3 bridging OH per nm²", "note": "1s of O in Hf(OMe)4, bonded to C and Hf; the mean of 1 at -2.39 and 3 at -1.81 in r²SCAN; counted from free Hf(OMe)4's O bonded to C and Hf; its sort is unchecked against measurements", "r²SCAN": -1.96, "HSE06": -2.01, "PBEsol": -1.92}, {"member": "α-cristobalite SiO₂(101) with 4.9 single silanols per nm²", "note": "1s of O in Hf(OMe)4, bonded to C and Hf; counted from free Hf(OMe)4's O bonded to C and Hf; its sort is unchecked against measurements", "r²SCAN": -0.26, "HSE06": -0.27, "PBEsol": -0.27}, {"member": "hydroxylated anatase TiO₂(001), with 4.7 terminal OH per nm²", "note": "1s of O in Hf(OMe)4, bonded to C and Hf, and to Ti of the surface; counted from free Hf(OMe)4's O bonded to C and Hf; its sort is unchecked against measurements", "r²SCAN": 0.33, "HSE06": 0.41, "PBEsol": 0.25}, {"member": "hydroxylated monoclinic ZrO₂(-111), with 4.5 bridging OH per nm²", "note": "1s of O in Hf(OMe)4, bonded to C and Hf, and to Zr of the surface; counted from free Hf(OMe)4's O bonded to C and Hf; its sort is unchecked against measurements", "r²SCAN": -0.66, "HSE06": -0.66, "PBEsol": -0.67}, {"member": "hydroxylated monoclinic HfO₂(-111), with 2.3 terminal OH and 2.3 bridging OH per nm²", "note": "1s of O in Hf(OMe)4, bonded to C and Hf, and to Hf of the surface; counted from free Hf(OMe)4's O bonded to C and Hf; its sort is unchecked against measurements", "r²SCAN": -0.39, "HSE06": -0.38, "PBEsol": -0.41}], "agreement": {"margin": 0.1, "all methods": {"on_each_member's_sign": {"agree": 5, "disagree": 0}, "on_each_pair's_order": {"agree": 10, "disagree": 0}}, "HSE06 against r²SCAN": {"on_each_member's_sign": {"agree": 5, "disagree": 0}, "on_each_pair's_order": {"agree": 10, "disagree": 0}, "mean_difference": 0.006, "mean_absolute_difference_as_percent_of_the_mean_size": 4.2, "mean_absolute_difference_in_changes_between_members_as_percent_of_their_mean_size": 5.6}, "PBEsol against r²SCAN": {"on_each_member's_sign": {"agree": 5, "disagree": 0}, "on_each_pair's_order": {"agree": 10, "disagree": 0}, "mean_difference": -0.016, "mean_absolute_difference_as_percent_of_the_mean_size": 4.4, "mean_absolute_difference_in_changes_between_members_as_percent_of_their_mean_size": 5.0}}}, {"quantity": "C 1s binding energy from the clean face's vacuum level, in eV", "methods_and_checks": ["Plane-wave PAW DFT in VASP 6.6.1, as the difference of total energies with and without a core hole, corrected on a surface for the hole's periodic images. Each functional takes the same structure, which r²SCAN+rVV10 in our DFT code relaxed, mostly from a learned potential's proposal. Each element's binding energies are tied to one measured line, so the functionals' agreement on their size shows little, and it's their changes between members that test them. The runs have a frozen core, and on our test molecules r²SCAN's 2p shifts of Al, Si, P and S were on average 6 to 7% larger than all-electron PySCF's, by up to 0.6 eV, and some metals' were off by as large a share or more. A small shift whose initial- and final-state parts nearly cancel can be off by a larger one. A member with unlike atoms of an element gives the sort that its note names. Unless the quantity names an element, that atom can be of another element from one member to the next, as the one that binds comes first. Outside metals each face has its own zero, its vacuum level, so a change of binding energy between faces includes that of their potentials, and spectra wouldn't show it as it stands. Members can differ in their site and coverage, and their own records have the known errors."], "members": [{"member": "hydroxylated α-Al₂O₃(0001), with 15.3 bridging OH per nm²", "note": "1s of C in Hf(OMe)4, bonded to 3 H and O; its sort is unchecked against measurements", "r²SCAN": 289.92, "HSE06": 289.91, "PBEsol": 289.89}, {"member": "α-cristobalite SiO₂(101) with 4.9 single silanols per nm²", "note": "1s of C in Hf(OMe)4, bonded to 3 H and O; its sort is unchecked against measurements", "r²SCAN": 291.4, "HSE06": 291.41, "PBEsol": 291.32}, {"member": "hydroxylated anatase TiO₂(001), with 4.7 terminal OH per nm²", "note": "1s of C in Hf(OMe)4, bonded to 3 H and O; its sort is unchecked against measurements", "r²SCAN": 291.79, "HSE06": 291.87, "PBEsol": 291.67}, {"member": "hydroxylated monoclinic ZrO₂(-111), with 4.5 bridging OH per nm²", "note": "1s of C in Hf(OMe)4, bonded to 3 H and O; its sort is unchecked against measurements", "r²SCAN": 291.28, "HSE06": 291.29, "PBEsol": 291.24}, {"member": "hydroxylated monoclinic HfO₂(-111), with 2.3 terminal OH and 2.3 bridging OH per nm²", "note": "1s of C in Hf(OMe)4, bonded to 3 H and O; its sort is unchecked against measurements", "r²SCAN": 291.16, "HSE06": 291.19, "PBEsol": 291.07}], "agreement": {"margin": 0.1, "all methods": {"on_each_member's_sign": {"agree": 5, "disagree": 0}, "on_each_pair's_order": {"agree": 8, "disagree": 0, "too_close_to_tell": 2}}, "HSE06 against r²SCAN": {"on_each_member's_sign": {"agree": 5, "disagree": 0}, "on_each_pair's_order": {"agree": 9, "disagree": 0, "too_close_to_tell": 1}, "mean_difference": 0.024, "mean_absolute_difference_as_percent_of_the_mean_size": 0.0, "mean_absolute_difference_in_changes_between_members_as_percent_of_their_mean_size": 5.0}, "PBEsol against r²SCAN": {"on_each_member's_sign": {"agree": 5, "disagree": 0}, "on_each_pair's_order": {"agree": 9, "disagree": 0, "too_close_to_tell": 1}, "mean_difference": -0.072, "mean_absolute_difference_as_percent_of_the_mean_size": 0.0, "mean_absolute_difference_in_changes_between_members_as_percent_of_their_mean_size": 5.8}}}, {"quantity": "shift from free Hf(OMe)4's C bonded to 3 H and O, in eV", "methods_and_checks": ["Plane-wave PAW DFT in VASP 6.6.1, as the difference of total energies with and without a core hole, corrected on a surface for the hole's periodic images. Each functional takes the same structure, which r²SCAN+rVV10 in our DFT code relaxed, mostly from a learned potential's proposal. Each element's binding energies are tied to one measured line, so the functionals' agreement on their size shows little, and it's their changes between members that test them. The runs have a frozen core, and on our test molecules r²SCAN's 2p shifts of Al, Si, P and S were on average 6 to 7% larger than all-electron PySCF's, by up to 0.6 eV, and some metals' were off by as large a share or more. A small shift whose initial- and final-state parts nearly cancel can be off by a larger one. A member with unlike atoms of an element gives the sort that its note names. Unless the quantity names an element, that atom can be of another element from one member to the next, as the one that binds comes first. Outside metals each face has its own zero, its vacuum level, so a change of binding energy between faces includes that of their potentials, and spectra wouldn't show it as it stands. Members can differ in their site and coverage, and their own records have the known errors."], "members": [{"member": "hydroxylated α-Al₂O₃(0001), with 15.3 bridging OH per nm²", "note": "1s of C in Hf(OMe)4, bonded to 3 H and O; counted from free Hf(OMe)4's C bonded to 3 H and O; its sort is unchecked against measurements", "r²SCAN": -2.05, "HSE06": -2.09, "PBEsol": -2.04}, {"member": "α-cristobalite SiO₂(101) with 4.9 single silanols per nm²", "note": "1s of C in Hf(OMe)4, bonded to 3 H and O; counted from free Hf(OMe)4's C bonded to 3 H and O; its sort is unchecked against measurements", "r²SCAN": -0.58, "HSE06": -0.59, "PBEsol": -0.62}, {"member": "hydroxylated anatase TiO₂(001), with 4.7 terminal OH per nm²", "note": "1s of C in Hf(OMe)4, bonded to 3 H and O; counted from free Hf(OMe)4's C bonded to 3 H and O; its sort is unchecked against measurements", "r²SCAN": -0.18, "HSE06": -0.14, "PBEsol": -0.27}, {"member": "hydroxylated monoclinic ZrO₂(-111), with 4.5 bridging OH per nm²", "note": "1s of C in Hf(OMe)4, bonded to 3 H and O; counted from free Hf(OMe)4's C bonded to 3 H and O; its sort is unchecked against measurements", "r²SCAN": -0.7, "HSE06": -0.72, "PBEsol": -0.7}, {"member": "hydroxylated monoclinic HfO₂(-111), with 2.3 terminal OH and 2.3 bridging OH per nm²", "note": "1s of C in Hf(OMe)4, bonded to 3 H and O; counted from free Hf(OMe)4's C bonded to 3 H and O; its sort is unchecked against measurements", "r²SCAN": -0.82, "HSE06": -0.82, "PBEsol": -0.86}], "agreement": {"margin": 0.1, "all methods": {"on_each_member's_sign": {"agree": 5, "disagree": 0}, "on_each_pair's_order": {"agree": 8, "disagree": 0, "too_close_to_tell": 2}}, "HSE06 against r²SCAN": {"on_each_member's_sign": {"agree": 5, "disagree": 0}, "on_each_pair's_order": {"agree": 9, "disagree": 0, "too_close_to_tell": 1}, "mean_difference": -0.006, "mean_absolute_difference_as_percent_of_the_mean_size": 2.5, "mean_absolute_difference_in_changes_between_members_as_percent_of_their_mean_size": 4.5}, "PBEsol against r²SCAN": {"on_each_member's_sign": {"agree": 5, "disagree": 0}, "on_each_pair's_order": {"agree": 9, "disagree": 0, "too_close_to_tell": 1}, "mean_difference": -0.032, "mean_absolute_difference_as_percent_of_the_mean_size": 4.2, "mean_absolute_difference_in_changes_between_members_as_percent_of_their_mean_size": 6.0}}}, {"quantity": "shift from the substrate's own line, of a surface atom that the species has changed, in eV", "methods_and_checks": ["Plane-wave PAW DFT in VASP 6.6.1, as the difference of total energies with and without a core hole, corrected on a surface for the hole's periodic images. Each functional takes the same structure, which r²SCAN+rVV10 in our DFT code relaxed, mostly from a learned potential's proposal. Each element's binding energies are tied to one measured line, so the functionals' agreement on their size shows little, and it's their changes between members that test them. The runs have a frozen core, and on our test molecules r²SCAN's 2p shifts of Al, Si, P and S were on average 6 to 7% larger than all-electron PySCF's, by up to 0.6 eV, and some metals' were off by as large a share or more. A small shift whose initial- and final-state parts nearly cancel can be off by a larger one. A member with unlike atoms of an element gives the sort that its note names. Unless the quantity names an element, that atom can be of another element from one member to the next, as the one that binds comes first. Outside metals each face has its own zero, its vacuum level, so a change of binding energy between faces includes that of their potentials, and spectra wouldn't show it as it stands. Members can differ in their site and coverage, and their own records have the known errors."], "members": [{"member": "hydroxylated α-Al₂O₃(0001), with 15.3 bridging OH per nm²", "note": "1s of surface O bonded to H and 2 Al, and to Hf of the species; its sort is unchecked against measurements", "r²SCAN": 1.54, "HSE06": 1.57, "PBEsol": 1.41}, {"member": "α-cristobalite SiO₂(101) with 4.9 single silanols per nm²", "note": "1s of surface O bonded to H and Si, and to Hf of the species; its sort is unchecked against measurements", "r²SCAN": 1.23, "HSE06": 1.25, "PBEsol": 1.13}, {"member": "hydroxylated anatase TiO₂(001), with 4.7 terminal OH per nm²", "note": "2p3/2 of surface Ti bonded to 5 O, and to O of the species; its sort is unchecked against measurements", "r²SCAN": -0.1, "HSE06": -0.1, "PBEsol": -0.11}, {"member": "hydroxylated monoclinic ZrO₂(-111), with 4.5 bridging OH per nm²", "note": "3d5/2 of surface Zr bonded to 6 O, and to O of the species; its sort is unchecked against measurements", "r²SCAN": 0.0, "HSE06": 0.01, "PBEsol": 0.0}, {"member": "hydroxylated monoclinic HfO₂(-111), with 2.3 terminal OH and 2.3 bridging OH per nm²", "note": "4f7/2 of surface Hf bonded to 6 O, and to O of the species; its sort is unchecked against measurements", "r²SCAN": 0.05, "HSE06": 0.07, "PBEsol": 0.02}], "agreement": {"margin": 0.1, "all methods": {"on_each_member's_sign": {"agree": 2, "disagree": 0, "too_close_to_tell": 3}, "on_each_pair's_order": {"agree": 8, "disagree": 0, "too_close_to_tell": 2}}, "HSE06 against r²SCAN": {"on_each_member's_sign": {"agree": 2, "disagree": 0, "too_close_to_tell": 3}, "on_each_pair's_order": {"agree": 8, "disagree": 0, "too_close_to_tell": 2}, "mean_difference": 0.016, "mean_absolute_difference_as_percent_of_the_mean_size": 2.7, "mean_absolute_difference_in_changes_between_members_as_percent_of_their_mean_size": 1.6}, "PBEsol against r²SCAN": {"on_each_member's_sign": {"agree": 2, "disagree": 0, "too_close_to_tell": 3}, "on_each_pair's_order": {"agree": 8, "disagree": 0, "too_close_to_tell": 2}, "mean_difference": -0.054, "mean_absolute_difference_as_percent_of_the_mean_size": 9.2, "mean_absolute_difference_in_changes_between_members_as_percent_of_their_mean_size": 7.8}}}]}